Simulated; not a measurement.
{"formula": "Fe2PtGa", "space_group": "P4/mmm", "property": "plasma frequency and Fermi velocity", "method": {"name": "r²SCAN", "program": "The DFT code and BoltzTraP2 26.3.1", "known_error": "In our tests on 28 metals, its plasma frequencies missed the measured ones by 13% in the median and were mostly too high, most of all in the magnets Fe and FeSn, at 1.7 and 2.6 times the measured."}, "notes": ["BoltzTraP2 interpolated the bands from 336 irreducible k-points. The sums over the Fermi surface are at 300 K, without spin–orbit coupling. The plasma frequency is Drude's, unscreened. All electrons are taken to have one mean free path λ, which isn't calculated. Correlations that make electrons heavier are left out.", "These are the figures of the magnetic order that is given, and can change much with that order.", "The remaining notes are on the crystal's structure and ground state.", "r²SCAN puts the magnetic metals Cr, Fe and Co too low in energy beside many of their compounds, so one that has been made can seem unstable, most of all where that element is among its competing phases.", "r²SCAN can give a metal moments that are too large, or that the real one lacks, and can choose the wrong order."], "values": {"plasma_frequency_eV": 5.1, "rms_fermi_velocity_1e5_m_per_s": 4.96, "resistivity_times_mean_free_path_1e-16_ohm_m2": 10.7, "lowest_plasma_frequency_eV": 3.98, "highest_plasma_frequency_eV": 5.57, "resistivity_times_mean_free_path_along_best_axis_1e-16_ohm_m2": 9.4, "resistivity_times_mean_free_path_along_worst_axis_1e-16_ohm_m2": 14.7, "spin_polarisation_of_current_percent": 22}, "structure": {"cell": {"a": 3.69, "c": 3.943}, "sites": [["Fe", "2e", 0, 0.5, 0.5], ["Pt", "1a", 0, 0, 0], ["Ga", "1c", 0.5, 0.5, 0]], "relaxed_in": "r²SCAN", "starting_structure": "a calculated one from the Alexandria database"}, "ground_state": {"method": "r²SCAN", "program": "dft", "energy_above_hull_meV_per_atom": 42, "magnetic_order": "ferromagnetic"}, "notes_on_the_results": {"notes": ["The plasma frequency is 5.57 eV in the ab plane and 3.98 along c, with a root mean square of 5.10.", "The resistivity times λ is 9.40 × 10⁻¹⁶ Ω m² in the ab plane and 14.7 along c, with a harmonic mean of 10.7.", "The mean plasma frequency is 3.97 eV for the majority spin and 3.19 eV for the minority spin, which add in squares. In these sums the two spins have 0.17 and 0.38 states per eV and atom, with root-mean-square velocities of 6.99 and 3.72 × 10⁵ m/s. With one relaxation time, the current's spin polarisation is 22%, in favour of the majority spin."]}, "run_times": {"this_property": ["r²SCAN single point with band energies, 3 runs (4 atoms, 3,888 k-points, spin-polarised): from 9 s (bands at 135 k-points) to 13 s (bands at 320 k-points) on 16 vCPUs (AMD EPYC), summing to 31 s.", "BoltzTraP2, band interpolation and Boltzmann transport, 2 runs (4 atoms, 7 bands): 13 s (135 irreducible k-points) and 14 s (336 irreducible k-points) on 4 vCPUs (AMD EPYC).", "Together these used 10 vCPU-minutes."]}}